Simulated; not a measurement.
{"formula": "PO2F", "space_group": "P2_12_12_1", "property": "orbital make-up of the electronic states", "method": {"name": "r²SCAN+rVV10, with Löwdin's projections of the states", "program": "our DFT code", "known_error": "In our tests on 61 crystals, our DFT code and VASP agreed within 0.05 eV on a centre and 1 point on a share nine times in ten, but another choice of orbitals often changes a share by 10 to 60% of itself, and typically moves a centre by 0.1 eV, or by 0.3 for an early metal's d and 0.7 for a metal's p."}, "notes": ["Our DFT code projects the states on free atoms' orbitals, made orthogonal by Löwdin's method, and our own script averages over energy, so counts and shares are approximate.", "A shell's centre is the mean energy of the middle 80% of its filled states, over all its element's atoms, and its marks are the means around their 10% and 90% points. Its count includes its share of the bonds, so a formally empty shell has one too.", "Energies are from the valence-band top, and states are counted down to −12 eV. A shell may have gaps between its marks, so its centre is a mean and needn't be a level. Weight in a distant band can pull a mark far out, and the centre too.", "The shares of the highest filled and the lowest empty state are means over any states that are degenerate with them. Those within 0.3 eV can differ, since a flatter band nearby can outweigh that state.", "The remaining notes are on the crystal's structure and ground state.", "The gap in r²SCAN+rVV10 is typically 20 to 30% too narrow, by our tests."], "caution": "Some of these results are doubtful; see the notes after them.", "structure": {"cell": {"a": 4.597, "b": 4.745, "c": 8.902}, "sites": [["P", "4a", 0.3104, 0.1588, 0.0941], ["O", "4a", 0.134, 0.2812, 0.9558], ["O", "4a", 0.2365, 0.2608, 0.2421], ["F", "4a", 0.2192, 0.158, 0.5698]], "relaxed_in": "r²SCAN+rVV10", "starting_structure": "a calculated one from the Open Quantum Materials Database"}, "values": {"filled_shells": {"P 3p": {"electrons_per_atom": 1.1, "centre_eV": -5.88, "lower_mark_eV": -10.6, "upper_mark_eV": -0.7}, "O 2p": {"electrons_per_atom": 5.0, "centre_eV": -2.75, "lower_mark_eV": -8.2, "upper_mark_eV": -0.3}, "F 2p": {"electrons_per_atom": 5.5, "centre_eV": -5.02, "lower_mark_eV": -7.5, "upper_mark_eV": -2.7}}, "shares_within_0.3_eV_of_the_valence_band_top_percent": {"O 2p": 91, "P 3p": 4, "F 2p": 3, "the rest": 2}, "shares_within_0.3_eV_of_the_conduction_band_bottom_percent": {"O 2p": 11, "F 2p": 4, "P 3p": 2, "the rest": 83}, "shares_of_the_highest_filled_state_percent": {"O 2p": 91, "P 3p": 4, "F 2p": 3, "the rest": 2}, "shares_of_the_lowest_empty_state_percent": {"O 2p": 10, "F 2p": 4, "the rest": 85}}, "ground_state": {"method": "r²SCAN+rVV10", "program": "our DFT code", "energy_above_hull_meV_per_atom": 15, "magnetic_order": "none"}, "notes_on_the_results": {"notes": ["What a shell has below the lowest energy that is counted, as in the 2s bands of N, O and F, is left out, so its count can be short. That limit may run through a band here, so the marks and centres of P 3p may depend on it.", "The rest of the states lies in shells that aren't named, such as most elements' outer s, or in no orbital, as between the atoms. At the conduction-band bottom it is so large that the named shells are a poor description.", "The remaining notes are on the crystal's structure and ground state.", "The crystal's relaxation moved far from the starting structure."]}, "run_times": {"this_property": ["Our DFT code, r²SCAN+rVV10 single point with density of states (16 atoms, 108 k-points, 1,008-point k-mesh for the density of states): 29 s on 16 vCPUs (AMD EPYC)."]}}